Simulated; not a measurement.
{"series": "SH, at the dangling bond that H110 leaves in a stack of SiO₂ on Si(001) (model 3), and in stacks of the same bonding, by the channel's share of Ge", "what_changes": "the channel's share of Ge", "about": "These values are gathered from the members' own records, and the series may have further members that aren't given here. A pair of members is compared in the methods that have both. The methods disagree on it if two put it in opposite orders, each by more than any stated margin, and it's otherwise too close to tell if one is within that margin. Signs are counted likewise. A percentage is null where the mean size is within the margin. Agreement between methods doesn't show that they're right.", "quantities": [{"quantity": "the binding energy against the free atoms or radicals, in eV, with the Fermi level at mid-gap in the material that each member names", "methods_and_checks": [{"for": ["25%: a dangling bond on Si, backed by three Si, with Si₀.₇₅Ge₀.₂₅"], "about": "Plane-wave PAW DFT, with waves that fade out about a cutoff of 510 eV and end at 561, the one k-point (¼, ¼, ¼) and 0.01 eV of Gaussian smearing. The meta-GGA r²SCAN and the screened hybrid HSE06 each relaxed all the atoms, at a fixed lattice. The learned potential PET-MAD proposed the forms. Each defect is in its lowest held charge, and a group such as OH is whole unless a note says otherwise. A layer's band edges are calculated apart, in the same functional on a k-mesh, and lined up by the potential at its inner atoms. They are the bulk material's, and lack a thin layer's confinement, though a monolayer's are those of the lone sheet. A crystal's have r²SCAN's shift from spin–orbit coupling, which nothing else has, and a glass's lie in the tails of its bands. Against 10 measured activation energies of H₂'s reaction with dangling bonds and of the H's loss, with zero-point terms, HSE06 was 0.35 eV off on average (16% of their size). That missed our marks, but beat predicting no change between like cases. The others' mean misses were: HISS 0.36 eV (17%), r²SCAN 0.39 eV (18%). At the Si and Ge of a channel, its barriers counted from H₂ in the gas were on average 0.33 eV too low (21%), and its energies to free an H atom 0.48 eV too high (18%). Some of the measured barriers count from H₂ dissolved in the oxide, which could move that first error by 0.1 eV (6%) either way. Those are all in Si, SiGe, SiC or SiO₂, and no other material's, passivant's or step's energy was checked. r²SCAN's anharmonic X–H stretches were on average 2.6% from 12 measured ones, some of them on free surfaces. That failed our check, as it did no better between like cases than predicting no change. Against 10 measured levels of dangling bonds at Si and SiC under SiO₂, HSE06 was 0.58 eV off on average (28% of the gap). That failed our check, as it did no better between like cases than predicting no change. On Si its +1/0 levels were on average 0.31 eV too low (28%), and its 0/−1 levels 0.13 eV too high (12%). On SiC those of a C adatom over a second-layer C, which may not be the measured centre, were 2.01 eV too high (62%). Against 46 measured levels of main-group defects in bulk crystals, placed in the middle of such stacks' channels, HSE06 gave a value for 43, and was 0.13 eV off on average (7% of the gap). That missed our marks, but beat predicting no change between like cases. Against 24 measured levels of transition metals placed likewise, HSE06 was 0.18 eV off on average (13% of the gap). That passed our check. Against 9 measured levels in insulators, which are less surely assigned, HSE06 gave a value for 7, and was 0.54 eV off on average (8% of the insulator's calculated gap), mostly too low. That missed our marks, but beat predicting no change between like cases. Against 36 measured valence offsets at insulators, HSE06 was 0.73 eV off on average (36% of their size), mostly too low. That missed our marks, but beat predicting no change between like cases. HSE06's isotropic hyperfine couplings were a median of 22% from 9 measured ones. That missed our marks, but beat predicting no change between like cases. On SiO₂ on strained Si₀.₇₅Ge₀.₂₅(001): The disorder of so small a cell leaves a built-in field of about 0.5 V/nm in the film, in HSE06, which shifts its levels with depth. The alloy's order has two planes of pure Si and two of half Ge in turn, which a trend with depth will follow. The three planes beside interface 2 have no Ge."}, {"for": ["50%: a dangling bond on Si, backed by two Si and one Ge, with Si₀.₅Ge₀.₅"], "about": "Plane-wave PAW DFT, with waves that fade out about a cutoff of 510 eV and end at 561, the one k-point (¼, ¼, ¼) and 0.01 eV of Gaussian smearing. The meta-GGA r²SCAN and the screened hybrid HSE06 each relaxed all the atoms, at a fixed lattice. The learned potential PET-MAD proposed the forms. Each defect is in its lowest held charge, and a group such as OH is whole unless a note says otherwise. A layer's band edges are calculated apart, in the same functional on a k-mesh, and lined up by the potential at its inner atoms. They are the bulk material's, and lack a thin layer's confinement, though a monolayer's are those of the lone sheet. A crystal's have r²SCAN's shift from spin–orbit coupling, which nothing else has, and a glass's lie in the tails of its bands. Against 10 measured activation energies of H₂'s reaction with dangling bonds and of the H's loss, with zero-point terms, HSE06 was 0.35 eV off on average (16% of their size). That missed our marks, but beat predicting no change between like cases. The others' mean misses were: HISS 0.36 eV (17%), r²SCAN 0.39 eV (18%). At the Si and Ge of a channel, its barriers counted from H₂ in the gas were on average 0.33 eV too low (21%), and its energies to free an H atom 0.48 eV too high (18%). Some of the measured barriers count from H₂ dissolved in the oxide, which could move that first error by 0.1 eV (6%) either way. Those are all in Si, SiGe, SiC or SiO₂, and no other material's, passivant's or step's energy was checked. r²SCAN's anharmonic X–H stretches were on average 2.6% from 12 measured ones, some of them on free surfaces. That failed our check, as it did no better between like cases than predicting no change. Against 10 measured levels of dangling bonds at Si and SiC under SiO₂, HSE06 was 0.58 eV off on average (28% of the gap). That failed our check, as it did no better between like cases than predicting no change. On Si its +1/0 levels were on average 0.31 eV too low (28%), and its 0/−1 levels 0.13 eV too high (12%). On SiC those of a C adatom over a second-layer C, which may not be the measured centre, were 2.01 eV too high (62%). Against 46 measured levels of main-group defects in bulk crystals, placed in the middle of such stacks' channels, HSE06 gave a value for 43, and was 0.13 eV off on average (7% of the gap). That missed our marks, but beat predicting no change between like cases. Against 24 measured levels of transition metals placed likewise, HSE06 was 0.18 eV off on average (13% of the gap). That passed our check. Against 9 measured levels in insulators, which are less surely assigned, HSE06 gave a value for 7, and was 0.54 eV off on average (8% of the insulator's calculated gap), mostly too low. That missed our marks, but beat predicting no change between like cases. Against 36 measured valence offsets at insulators, HSE06 was 0.73 eV off on average (36% of their size), mostly too low. That missed our marks, but beat predicting no change between like cases. HSE06's isotropic hyperfine couplings were a median of 22% from 9 measured ones. That missed our marks, but beat predicting no change between like cases. For SiO₂ on strained Si₀.₅Ge₀.₅(001), the HSE06 barrier for electrons from Si₀.₅Ge₀.₅ into amorphous SiO₂, as a mean over its interfaces, is 0.70 eV (23%) under one laboratory's measurement. On SiO₂ on strained Si₀.₅Ge₀.₅(001): The disorder of so small a cell leaves a built-in field of about 0.5 V/nm in the film, in HSE06, which shifts its levels with depth."}], "members": [{"member": "25%: a dangling bond on Si, backed by three Si, with Si₀.₇₅Ge₀.₂₅", "note": "The stack was built round an H atom at this site, so a larger passivant may have less room than one that was there as the insulator grew.", "HSE06": 2.34, "HISS": 2.4, "r²SCAN": 2.47}, {"member": "50%: a dangling bond on Si, backed by two Si and one Ge, with Si₀.₅Ge₀.₅", "note": "The stack was built round an H atom at this site, so a larger passivant may have less room than one that was there as the insulator grew.", "HSE06": 2.34, "HISS": 2.41, "r²SCAN": 2.47}], "agreement": {"margin": 0.05, "all methods": {"on_each_member's_sign": {"agree": 2, "disagree": 0}, "on_each_pair's_order": {"agree": 0, "disagree": 0, "too_close_to_tell": 1}}, "HISS against HSE06": {"on_each_member's_sign": {"agree": 2, "disagree": 0}, "on_each_pair's_order": {"agree": 0, "disagree": 0, "too_close_to_tell": 1}, "mean_difference": 0.065, "mean_absolute_difference_as_percent_of_the_mean_size": 2.8, "mean_absolute_difference_in_changes_between_members_as_percent_of_their_mean_size": null}, "r²SCAN against HSE06": {"on_each_member's_sign": {"agree": 2, "disagree": 0}, "on_each_pair's_order": {"agree": 0, "disagree": 0, "too_close_to_tell": 1}, "mean_difference": 0.13, "mean_absolute_difference_as_percent_of_the_mean_size": 5.6, "mean_absolute_difference_in_changes_between_members_as_percent_of_their_mean_size": null}}}, {"quantity": "the energy that passivation takes up, in eV, with atoms exchanged with their elements and the Fermi level at mid-gap in the material that each member names", "methods_and_checks": [{"for": ["25%: a dangling bond on Si, backed by three Si, with Si₀.₇₅Ge₀.₂₅"], "about": "Plane-wave PAW DFT, with waves that fade out about a cutoff of 510 eV and end at 561, the one k-point (¼, ¼, ¼) and 0.01 eV of Gaussian smearing. The meta-GGA r²SCAN and the screened hybrid HSE06 each relaxed all the atoms, at a fixed lattice. The learned potential PET-MAD proposed the forms. Each defect is in its lowest held charge, and a group such as OH is whole unless a note says otherwise. A layer's band edges are calculated apart, in the same functional on a k-mesh, and lined up by the potential at its inner atoms. They are the bulk material's, and lack a thin layer's confinement, though a monolayer's are those of the lone sheet. A crystal's have r²SCAN's shift from spin–orbit coupling, which nothing else has, and a glass's lie in the tails of its bands. Against 10 measured activation energies of H₂'s reaction with dangling bonds and of the H's loss, with zero-point terms, HSE06 was 0.35 eV off on average (16% of their size). That missed our marks, but beat predicting no change between like cases. The others' mean misses were: HISS 0.36 eV (17%), r²SCAN 0.39 eV (18%). At the Si and Ge of a channel, its barriers counted from H₂ in the gas were on average 0.33 eV too low (21%), and its energies to free an H atom 0.48 eV too high (18%). Some of the measured barriers count from H₂ dissolved in the oxide, which could move that first error by 0.1 eV (6%) either way. Those are all in Si, SiGe, SiC or SiO₂, and no other material's, passivant's or step's energy was checked. r²SCAN's anharmonic X–H stretches were on average 2.6% from 12 measured ones, some of them on free surfaces. That failed our check, as it did no better between like cases than predicting no change. Against 10 measured levels of dangling bonds at Si and SiC under SiO₂, HSE06 was 0.58 eV off on average (28% of the gap). That failed our check, as it did no better between like cases than predicting no change. On Si its +1/0 levels were on average 0.31 eV too low (28%), and its 0/−1 levels 0.13 eV too high (12%). On SiC those of a C adatom over a second-layer C, which may not be the measured centre, were 2.01 eV too high (62%). Against 46 measured levels of main-group defects in bulk crystals, placed in the middle of such stacks' channels, HSE06 gave a value for 43, and was 0.13 eV off on average (7% of the gap). That missed our marks, but beat predicting no change between like cases. Against 24 measured levels of transition metals placed likewise, HSE06 was 0.18 eV off on average (13% of the gap). That passed our check. Against 9 measured levels in insulators, which are less surely assigned, HSE06 gave a value for 7, and was 0.54 eV off on average (8% of the insulator's calculated gap), mostly too low. That missed our marks, but beat predicting no change between like cases. Against 36 measured valence offsets at insulators, HSE06 was 0.73 eV off on average (36% of their size), mostly too low. That missed our marks, but beat predicting no change between like cases. HSE06's isotropic hyperfine couplings were a median of 22% from 9 measured ones. That missed our marks, but beat predicting no change between like cases. On SiO₂ on strained Si₀.₇₅Ge₀.₂₅(001): The disorder of so small a cell leaves a built-in field of about 0.5 V/nm in the film, in HSE06, which shifts its levels with depth. The alloy's order has two planes of pure Si and two of half Ge in turn, which a trend with depth will follow. The three planes beside interface 2 have no Ge."}, {"for": ["50%: a dangling bond on Si, backed by two Si and one Ge, with Si₀.₅Ge₀.₅"], "about": "Plane-wave PAW DFT, with waves that fade out about a cutoff of 510 eV and end at 561, the one k-point (¼, ¼, ¼) and 0.01 eV of Gaussian smearing. The meta-GGA r²SCAN and the screened hybrid HSE06 each relaxed all the atoms, at a fixed lattice. The learned potential PET-MAD proposed the forms. Each defect is in its lowest held charge, and a group such as OH is whole unless a note says otherwise. A layer's band edges are calculated apart, in the same functional on a k-mesh, and lined up by the potential at its inner atoms. They are the bulk material's, and lack a thin layer's confinement, though a monolayer's are those of the lone sheet. A crystal's have r²SCAN's shift from spin–orbit coupling, which nothing else has, and a glass's lie in the tails of its bands. Against 10 measured activation energies of H₂'s reaction with dangling bonds and of the H's loss, with zero-point terms, HSE06 was 0.35 eV off on average (16% of their size). That missed our marks, but beat predicting no change between like cases. The others' mean misses were: HISS 0.36 eV (17%), r²SCAN 0.39 eV (18%). At the Si and Ge of a channel, its barriers counted from H₂ in the gas were on average 0.33 eV too low (21%), and its energies to free an H atom 0.48 eV too high (18%). Some of the measured barriers count from H₂ dissolved in the oxide, which could move that first error by 0.1 eV (6%) either way. Those are all in Si, SiGe, SiC or SiO₂, and no other material's, passivant's or step's energy was checked. r²SCAN's anharmonic X–H stretches were on average 2.6% from 12 measured ones, some of them on free surfaces. That failed our check, as it did no better between like cases than predicting no change. Against 10 measured levels of dangling bonds at Si and SiC under SiO₂, HSE06 was 0.58 eV off on average (28% of the gap). That failed our check, as it did no better between like cases than predicting no change. On Si its +1/0 levels were on average 0.31 eV too low (28%), and its 0/−1 levels 0.13 eV too high (12%). On SiC those of a C adatom over a second-layer C, which may not be the measured centre, were 2.01 eV too high (62%). Against 46 measured levels of main-group defects in bulk crystals, placed in the middle of such stacks' channels, HSE06 gave a value for 43, and was 0.13 eV off on average (7% of the gap). That missed our marks, but beat predicting no change between like cases. Against 24 measured levels of transition metals placed likewise, HSE06 was 0.18 eV off on average (13% of the gap). That passed our check. Against 9 measured levels in insulators, which are less surely assigned, HSE06 gave a value for 7, and was 0.54 eV off on average (8% of the insulator's calculated gap), mostly too low. That missed our marks, but beat predicting no change between like cases. Against 36 measured valence offsets at insulators, HSE06 was 0.73 eV off on average (36% of their size), mostly too low. That missed our marks, but beat predicting no change between like cases. HSE06's isotropic hyperfine couplings were a median of 22% from 9 measured ones. That missed our marks, but beat predicting no change between like cases. For SiO₂ on strained Si₀.₅Ge₀.₅(001), the HSE06 barrier for electrons from Si₀.₅Ge₀.₅ into amorphous SiO₂, as a mean over its interfaces, is 0.70 eV (23%) under one laboratory's measurement. On SiO₂ on strained Si₀.₅Ge₀.₅(001): The disorder of so small a cell leaves a built-in field of about 0.5 V/nm in the film, in HSE06, which shifts its levels with depth."}], "members": [{"member": "25%: a dangling bond on Si, backed by three Si, with Si₀.₇₅Ge₀.₂₅", "note": "The stack was built round an H atom at this site, so a larger passivant may have less room than one that was there as the insulator grew.", "HSE06": -0.99, "HISS": -1.16, "r²SCAN": -1.03}, {"member": "50%: a dangling bond on Si, backed by two Si and one Ge, with Si₀.₅Ge₀.₅", "note": "The stack was built round an H atom at this site, so a larger passivant may have less room than one that was there as the insulator grew.", "HSE06": -0.99, "HISS": -1.18, "r²SCAN": -1.03}], "agreement": {"margin": 0.05, "all methods": {"on_each_member's_sign": {"agree": 2, "disagree": 0}, "on_each_pair's_order": {"agree": 0, "disagree": 0, "too_close_to_tell": 1}}, "HISS against HSE06": {"on_each_member's_sign": {"agree": 2, "disagree": 0}, "on_each_pair's_order": {"agree": 0, "disagree": 0, "too_close_to_tell": 1}, "mean_difference": -0.18, "mean_absolute_difference_as_percent_of_the_mean_size": 18.2, "mean_absolute_difference_in_changes_between_members_as_percent_of_their_mean_size": null}, "r²SCAN against HSE06": {"on_each_member's_sign": {"agree": 2, "disagree": 0}, "on_each_pair's_order": {"agree": 0, "disagree": 0, "too_close_to_tell": 1}, "mean_difference": -0.04, "mean_absolute_difference_as_percent_of_the_mean_size": 4.0, "mean_absolute_difference_in_changes_between_members_as_percent_of_their_mean_size": null}}}]}